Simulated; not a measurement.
{"step": "Ru(cymene)(tmm)* + O* → Ru(cyclo[C(C(CH3)2)CHCHC(CH3)CHCH])(tmm)* + OH*", "covered_by": "O*, 8 in the cell, or 5.0 a nm²", "abbreviations": {"tmm": "trimethylenemethane, C4H6", "cymene": "p-cymene, C10H14"}, "face": "Ru(0001)", "about": "Part of a network of reactions for the thermal atomic layer deposition of Ru on itself. The slab was cut from the crystal at rev-vdW-DF2's lattice (a = 2.711, c = 4.276 Å), and is 6.4 Å thick, with its lowest 50% of atoms held. In rev-vdW-DF2's tests of this slab with Cl, CO and an adatom, a finer k-mesh than the energies' moved an energy of adsorption by up to 0.01 eV (0.5%), a wider cell (where the site was the same) by 0.01 eV (0.6%), and more held layers by 0.07 eV (3.3%), where the percentages are of those energies' mean size.", "method": "Plane-wave PAW DFT in our DFT code. rev-vdW-DF2 made the structures and vibrations, from starts that learned potentials proposed, and r²SCAN+rVV10, optB88-vdW and RPBE are single points on those structures. optB88-vdW is close kin to rev-vdW-DF2, so their agreement shows little. RPBE has no dispersion, so it binds large fragments too weakly, to the slab and to each other. A star marks what is adsorbed. Energies are electronic, with no zero-point energy unless they say so. PET-MAD ran with D3 dispersion. The slab is Ru100, with its lowest 50 atoms held, in a cell of 1.59 nm² by 27.5 Å, with a dipole correction. Its k-mesh is 2×2 shifted for structures and 3×3 shifted for energies, which are extrapolated from a Gaussian smearing of 0.2 eV. Each energy had a search for lower electronic states. rev-vdW-DF2's also tested for a magnet, and the other methods have spin only where it found one. In a bond or a structure the slab's atoms are marked (s) and the layer's (l), and z is from the slab's highest atom under the layer alone. Atoms count as bonded within 1.22 times the sum of their covalent radii plus 0.1 Å, and hollows of different stacking aren't told apart. Wavenumbers are with the slab held still, so by the reduced mass the stretch of a bond to one of its atoms is too low, by up to about half where that atom is much the lighter. The layer is held still too, so the stretch of a heavy atom's bond to one of its light atoms can be several times too low. The layer's copies are spectators, and whatever the equation names is added to them. Every structure has that same count, which stay whole on the slab but are arranged anew, and its energy is taken against the layer alone, as its own search arranged it, which needn't be the lowest way. What is added can squeeze the spectators into the rest of a small cell, which can cost more than on a wide face at this coverage. Only a metal atom that is added, bare or in a complex, may bond to spectators, and not if one of its ligands is their like. Any other bond to one counts as another species, and so as another step. Whether such a layer would form, or last at a process's temperature, isn't tested here. Each reactant and product is at its lowest found, in a cell of its own with the whole layer. But Ru(cymene)(tmm)* was sought by landing the free molecule, so a lower form may lie behind a barrier. A path may pass through such a form, and the values still count from the given one.", "the_layer_alone_in_rev-vdW-DF2": {"copies_by_their_bonds": {"O to 3 Ru": 8}}, "search": "The learned potential PET-MAD began 18 scans and 40 guesses with the bonds half made, tried tops in 64 further arrangements of the spectators, and refined the lowest. DFT tried 4 of its lowest paths, and a lower one may exist. Moves between sites, of the spectators too, are taken to be faster than the step.", "known_errors": ["Against 15 barriers of small molecules on Ru, Rh, Ir and NiAl, derived from measurements (three are those of functionals that match molecular beams, one of them RPBE), the mean absolute error was 0.41 eV (46% of the mean size) in rev-vdW-DF2, 0.50 (55%) in r²SCAN+rVV10, 0.35 (39%) in optB88-vdW and 0.16 (18%) in RPBE. On average rev-vdW-DF2 put the 7 from the gas 0.56 eV (77%) too low, the 5 splittings on the surface 0.29 eV (31%) too low and the 3 recombinations 0.28 eV (22%) too high. In rev-vdW-DF2, 29 differences between them of over 0.2 eV (0.87 on average) were 58% off, and 86% had the right sign. So rev-vdW-DF2 missed our pass mark (0.2 eV and 25%, with differences under 50% off and 85% right in sign). RPBE met it. Trends between faces are barely tested. No measured case had a halogen, a precursor or a large ligand, or was on Mo or a silicide.", "In all 26 whole reactions that were checked against tabulated enthalpies (of metal halides, carbonyls and RuO₄), all four methods put the way from the gaseous precursor to the film too far uphill, by a mean 1.6 to 1.9 eV a molecule (47% to 57% of the mean size). Their spread doesn't show this error, and how it's shared among the steps is unknown.", "That check is of clean faces. Among spectators only two values were checked, water's binding among O on Ru and CO's barrier to burning among O on Rh (with 0.44 of a layer, against the measured 0.5), and the mean absolute error was 0.18 eV (20% of the mean size) in rev-vdW-DF2, 0.33 (37%) in r²SCAN+rVV10, 0.18 (21%) in optB88-vdW and 0.27 (30%) in RPBE. These are too few for a pass.", "A lower arrangement may exist. A fragment that is no step's reactant has seldom had such a start.", "Of 161 random states and tops on covered faces, a search twice as long from another seed found one lower by over 0.1 eV for 29 (18%), by 1.12 eV at most, and only a higher one for 25. It found one for 1 of the 2 that had none.", "In 14 random cases with no spin in the narrower cells, VASP's r²SCAN+rVV10 gave the saddles' heights over their two ends within 0.008 eV of this program's on average (1.0% of their mean size), and 0.04 eV at worst."], "outcome": "The top is a saddle that was converged on DFT's forces, with a negative curvature along its mode. DFT relaxations from its two sides gave the structures before and after it. Those could stop at 0.05 eV/Å, so either may be a shelf and no true minimum.", "top_above_the_reactants_eV": {"covered": {"rev-vdW-DF2": 1.48, "r²SCAN+rVV10": 1.73, "optB88-vdW": 1.37, "RPBE": 0.16, "range": "1.57 eV, 132% of their mean size (0.36 eV without RPBE)"}}, "rates": {"about": "By transition-state theory, at kT/h over the highest in free energy of the top and the two sides, with no tunnelling, diffusion or count of equivalent paths. Where two fragments meet, a constant is per site, and is to be multiplied by both coverages. The adsorbate's atoms vibrate harmonically on a rigid slab, with imaginary modes and those under 50 cm⁻¹ raised to that, which understates the entropy of what is loosely bound. They leave out the layer's own vibrations and the entropy of its arrangements. The products apart have no energy here, so no rise to them is counted.", "°C": [200, 300, 400], "forward": {"rev-vdW-DF2_zero_point_change_to_the_top_eV": -0.13, "rev-vdW-DF2_prefactor_over_the_top_at_300_°C_per_s": "1.7e+14", "log10_rate_constant_per_s": {"rev-vdW-DF2": [-0.3, 2.3, 4.2], "r²SCAN+rVV10": [-2.9, 0.2, 2.4], "optB88-vdW": [0.9, 3.3, 5.0], "RPBE": [13.0, 13.1, 13.1], "range": [15.9, 12.9, 10.7], "range_without_RPBE": [3.8, 3.1, 2.6]}}}, "in_rev-vdW-DF2": {"apart": {"Ru(cymene)(tmm)*": "Ru to 2 Ru; C to 2 Ru; H to 1 Ru", "O*": "O to 3 Ru"}, "along_the_path": {"before": {"eV_against_the_top_on_the_structures_mesh": -0.92, "parting_C22–H23_Å": 1.11, "forming_H23–O36_Å": 2.35, "bonded": "O to 3 Ru"}, "top": {"eV_against_the_top_on_the_structures_mesh": 0.0, "parting_C22–H23_Å": 1.56, "forming_H23–O36_Å": 1.08, "bonded": "O to 3 Ru"}, "after": {"eV_against_the_top_on_the_structures_mesh": -0.01, "parting_C22–H23_Å": 1.76, "forming_H23–O36_Å": 1.02, "bonded": "O to 3 Ru"}}, "at_the_top": {"bonds_to_the_slab_Å": {"O36–Ru(s)": [2.09, 2.11, 2.15]}, "own_bonds_Å": {"Ru1–C2": 2.19, "Ru1–C5": 2.04, "C2–C5": 1.44, "Ru1–C6": 2.18, "C5–C6": 1.44, "Ru1–C9": 2.18, "C5–C9": 1.44, "Ru1–C16": 2.26, "C12–C16": 1.5, "Ru1–C17": 2.27, "C16–C17": 1.42, "Ru1–C19": 2.22, "C17–C19": 1.41, "Ru1–C21": 2.3, "C19–C21": 1.45, "C21–C22": 1.43, "C22–C24": 1.51, "C22–C28": 1.51, "Ru1–C32": 2.21, "C21–C32": 1.45, "Ru1–C34": 2.27, "C16–C34": 1.42, "C32–C34": 1.42}, "bader_charge_e": -0.18, "bader_charges_e": {"Ru1": 0.69, "C2": -0.15, "C5": -0.07, "C6": -0.15, "C9": -0.12, "C12": 0.04, "C16": -0.05, "C17": -0.05, "C19": -0.08, "C21": -0.07, "C22": -0.08, "C24": 0.02, "C28": 0.03, "C32": -0.1, "C34": -0.09, "O36": -0.99}, "work_function_eV": {"the_layer_alone": 5.69, "with_it": 4.45}, "wavenumbers_cm-1": "207i 23 31 42 46 50 61 66 117 122 131 138 155 155 161 195 218 289 302 308 330 348 355 358 370 391 393 408 430 436 460 464 501 529 621 631 654 724 746 754 758 785 817 830 872 873 875 899 906 909 914 922 932 944 966 969 973 980 986 1004 1008 1011 1079 1086 1151 1184 1201 1272 1323 1325 1327 1335 1336 1350 1365 1379 1386 1414 1421 1425 1433 1441 1444 1446 1455 1458 1465 1505 1681 2769 2898 2901 2983 2987 2988 3021 3026 3031 3034 3040 3044 3097 3104 3109 3117 3119 3121 3124", "to_the_nearest_spectators_Å": ["H35–O(l) 2.61", "O36–O(l) 2.86", "C17–O(l) 2.88"]}}, "notes": ["Some of the clean face's values are from a cell of another width.", "The clean face's top is no saddle."], "run_times": ["a search for a fragment's layers with the learned potential PET-MAD (137 atoms): 3,325 s on 16 vCPUs (AMD EPYC).", "anneals by molecular dynamics, and relaxations with a learned potential, and not DFT (108 atoms): 91 s on one shared H100.", "relaxations with a learned potential, and not DFT (108 atoms): 1 s on one shared H100.", "rev-vdW-DF2 relaxation of a slab in our DFT code, 4 runs (108 atoms): 76 to 169 s each on 16 vCPUs (AMD EPYC).", "rev-vdW-DF2 single point on a slab in our DFT code, with a search for lower electronic states, 3 runs (108 atoms): 48 to 780 s each on 16 vCPUs (AMD EPYC).", "a search for a fragment's poses with the learned potential PET-MAD (135 atoms): 1,266 s on 16 vCPUs (AMD EPYC).", "a search for a step's saddles with the learned potential PET-MAD, 2 runs (136 to 144 atoms): 2,753 to 3,255 s each on 16 vCPUs (AMD EPYC, Intel Xeon).", "a search for a fragment's poses among spectators with the learned potential PET-MAD (143 atoms): 604 s on 16 vCPUs (AMD EPYC).", "rev-vdW-DF2 search for a saddle and its ends in our DFT code, with the learned potential PET-MAD choosing the steps (144 atoms): 6,087 s on 16 vCPUs (Intel Xeon).", "r²SCAN+rVV10 single point on a slab in our DFT code, with a search for lower electronic states, 2 runs (108 to 144 atoms): 284 to 469 s each on 16 vCPUs (AMD EPYC).", "optB88-vdW single point on a slab in our DFT code, with a search for lower electronic states, 2 runs (108 to 144 atoms): 93 to 163 s each on 16 vCPUs (AMD EPYC).", "RPBE single point on a slab in our DFT code, with a search for lower electronic states, 2 runs (108 to 144 atoms): 75 to 163 s each on 16 vCPUs (AMD EPYC, Intel Xeon).", "a run of our DFT code that needed more memory (144 atoms): 436 s on 16 vCPUs (AMD EPYC).", "rev-vdW-DF2 single point on a slab in our DFT code, with a search for lower electronic states (144 atoms): 887 s on 32 vCPUs (Intel Xeon).", "rev-vdW-DF2 force constants of an adsorbate by finite differences in our DFT code, 6 runs (144 atoms): 1,460 to 2,126 s each on 16 vCPUs (AMD EPYC, Intel Xeon)."]}